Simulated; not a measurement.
{"film": "amorphous CaMgSi₂O₆", "guest": "Fe", "method": "Plane-wave PAW DFT in our DFT code, at Γ, in fixed periodic cells with one added atom of the guest. Many starts were proposed by a learned potential, and r²SCAN found every structure here, with a cutoff of 330 eV, coarse grids and a held total spin. Energies are single points at those structures, with a free spin and the program's search for lower electronic states, in r²SCAN, r²SCAN+rVV10 and PBEsol at 570 eV, and in HSE06 and DD-PBE0 at 510 eV. (The cutoffs are smooth, and the program's warnings quote their upper ends, 10% higher.) Another method may prefer another site, spin or path than r²SCAN's. DD-PBE0 is PBE0 with 1/ε∞ of exact exchange, here 0.38. A full shell with a wide gap was tested for a magnetic state only in r²SCAN. There is no spin–orbit coupling, and no thermal or zero-point term. A cell's highest filled and lowest empty Kohn–Sham levels are given where they lie at the guest, shifted for its images, which can put them outside the gap.", "cells": "The film is modelled by 6 periodic cells, with no surface, which were chosen from 8 for a low energy, a wide gap and few dangling bonds. First the learned potential PET-MAD-S 1.6 quenched them from the melt at a median rate of about 70 K/ps, with springs to keep hot anions from pairing. r²SCAN, in an earlier build of our DFT code, then aged each by keeping whichever of over 100 local disturbances lowered it, and r²SCAN+rVV10 relaxed it to zero stress. This record uses 2 of them.", "check_against_measurements": "We found no measured energy of solution or charge level to check these against. Ten ions' bonds in silica, two silicate glasses and As₂Se₃ were a mean of 3.7% from those in X-ray absorption, and mostly too long, which missed our mark of 3%. The measured ions have compensating charges nearby, which these lack, and six are in a glass of another composition.", "known_errors": "Cells scatter by a median 0.14 eV, and in 10 trials another seed's first search moved the stablest energy by a mean of 0.15 eV (each about 6% of a typical one), and at worst by 0.65 eV. In cells four times as large, 9 energies at charge +1 moved by a mean of 0.02 eV (about 1%), 16 at +2 by 0.10 eV (2%), and 10 at higher charges by 0.25 eV (5%), and at worst by 0.53 eV. About a tenth of charged sites have a potential that is centred away from the guest, and can be further off. VASP's r²SCAN, at the same structures, differed from 21 energies of solution by a mean of 0.04 eV (1.5%). A search twice as hard found a site over 0.1 eV lower for 16 of 81 charges, and ended that much higher for 3. Real films have rarer and deeper sites, and other defects, than a few small cells do, and their density may differ.", "film_alone": {"atoms_in_a_cell": {"Ca": 11, "Mg": 11, "O": 66, "Si": 22}, "density_g_per_cm3": 2.88, "r²SCAN_permittivity_at_Γ_as_a_median_of_three_cells": {"static": 7.91, "optical": 2.63}, "gap_at_Γ_eV": {"r²SCAN": 4.8, "r²SCAN+rVV10": 4.7, "PBEsol": 4.13, "HSE06": 5.9, "DD-PBE0": 7.95}}, "definitions": "An energy of solution is that of moving one atom from its own crystal (ferromagnetic bcc Fe, relaxed in each semilocal method on a dense mesh), or from the vacuum, to the lowest site found in a cell. Any electrons go to or from the middle of that method's gap. A real contact sets another Fermi level, and each eV higher adds the charge × 1 eV, so a negative energy needn't mean that the metal dissolves. A charge is the whole cell's, and needn't be the guest's oxidation state. Its images are corrected by Kumagai and Oba's scheme. Charges from −1 to +3 were tried. A learned potential relaxed over 100 starts in a cell, in its voids and its bonds, and at each charge r²SCAN relaxed the lowest few and some others. In cell 1 r²SCAN also started from low sites found there for Ti and Ru. In cell 2 r²SCAN also started from low sites found there for Au, Mo and Co. The guest replaces no atom, so a slow reaction with the film could end lower. A charge has values only if r²SCAN leaves no loose electron, hole or spin in the film in at least half of the cells, though the film's own bonds may take up or give a pair of electrons. A level under 0 or over the gap lies in a band. Two of the film's atoms count as bonded up to 0.33 Å over their covalent radii's sum, unless both are Si, Ge, B or P and they share two or more N, O or C neighbours. A bond is listed as broken or made only if their distance also changes by over 0.5 Å, and a metal's contacts with metals, Si or Ge aren't listed.", "stablest_charge_at_mid-gap": {"r²SCAN": "+2", "r²SCAN+rVV10": "+2", "PBEsol": "+2", "HSE06": "+2", "DD-PBE0": "+2"}, "its_mean_energy_of_solution_eV": {"from_its_crystal": {"r²SCAN": 0.38, "r²SCAN+rVV10": 0.23, "PBEsol": 1.38}, "from_the_free_atom": {"r²SCAN": -4.24, "r²SCAN+rVV10": -4.65, "PBEsol": -4.28, "HSE06": -4.27, "DD-PBE0": -4.75}}, "references'_moments_μB": {"the_free_atom": 4.0, "an_atom_of_its_crystal": {"r²SCAN": 2.6, "r²SCAN+rVV10": 2.6, "PBEsol": 2.1}}, "mean_charge_levels_over_the_valence_edge_eV": {"r²SCAN": {"+3/+2": 1.54, "+2/0": 3.49, "0/−1": 4.0}, "r²SCAN+rVV10": {"+3/+2": 1.53, "+2/0": 3.48, "0/−1": 3.98}, "PBEsol": {"+3/+2": 1.29, "+2/+1": 2.87, "+1/0": 3.11, "0/−1": 3.36}, "HSE06": {"+3/+2": 2.11, "+2/0": 4.38, "0/−1": 5.11}, "DD-PBE0": {"+3/+2": 3.3, "+2/0": 5.7, "0/−1": 6.62}}, "methods_agree_on": {"the_stablest_charge": true, "the_sign_from_its_crystal": true, "the_sign_from_the_free_atom": true}, "by_charge": {"−1": {"mean_from_its_crystal_eV": {"r²SCAN": 4.16, "r²SCAN+rVV10": 4.11, "PBEsol": 4.53}, "mean_from_the_free_atom_eV": {"r²SCAN+rVV10": -0.77, "PBEsol": -1.13, "HSE06": 0.74, "DD-PBE0": 1.34}, "r²SCAN_lowest_sites": {"cell 2": {"from_its_crystal_eV": 3.69, "charge_correction_in_that_eV": 0.24, "film's_bonds_changed": {"broken": {"Ca–O": 1, "Mg–O": 4, "Si–O": 2}, "made": {"Ca–O": 3, "Mg–O": 5}}, "neighbours_Å": "O 1.87, O 1.91, Si 2.28, Mg 2.74, Mg 3.23", "guest's_Bader_charge_e": 0.38, "cell's_moment_μB": 3.0, "guest's_Hirshfeld_moment_μB": 2.9, "highest_filled_level": {"over_the_film's_valence_edge_eV": 3.47, "share_on_the_guest": 0.83}, "lowest_empty_level": {"over_the_film's_valence_edge_eV": 5.09, "share_on_the_guest": 0.62}}}}, "0": {"mean_from_its_crystal_eV": {"r²SCAN": 2.57, "r²SCAN+rVV10": 2.48, "PBEsol": 3.23}, "mean_from_the_free_atom_eV": {"r²SCAN": -2.06, "r²SCAN+rVV10": -2.4, "PBEsol": -2.43, "HSE06": -1.42, "DD-PBE0": -1.3}, "r²SCAN_lowest_sites": {"cell 1": {"film's_bonds_changed": {"broken": {"Ca–O": 2, "Mg–O": 3, "Si–O": 1}, "made": {"Ca–O": 1, "Mg–O": 4}}, "neighbours_Å": "O 1.97, O 2.02, O 2.06, Si 2.40", "guest's_Bader_charge_e": 1.12, "cell's_moment_μB": 4.0, "guest's_Hirshfeld_moment_μB": 3.53, "highest_filled_level": {"over_the_film's_valence_edge_eV": 2.67, "share_on_the_guest": 0.36}, "lowest_empty_level": {"over_the_film's_valence_edge_eV": 4.2, "share_on_the_guest": 0.85}, "atoms_within_3.6_Å_of_the_guest_xyz": "O -0.08 1.16 -1.59; O 0.58 -1.32 1.42; O 0.02 -1.55 -1.35; Si -1.81 0.82 1.34; Mg 0.49 -0.28 -2.81; O -1.98 -0.69 2.12; O 2.43 0.94 1.48; Si -0.68 -1.68 2.41; O 2.32 -0.36 -2.12; O 0.94 2.94 0.82; Si -1.12 2.31 -1.99; Si -1.03 -2.54 -2.07; O -3.25 1.04 0.45; Si 2.46 2.33 0.66; Mg 2.50 -1.53 1.85"}, "cell 2": {"film's_bonds_changed": {"broken": {"Ca–O": 2, "Mg–O": 2, "Si–O": 2}, "made": {"Ca–O": 2, "Mg–O": 2}}, "neighbours_Å": "O 1.94, O 2.05, O 2.19, Si 2.36", "guest's_Bader_charge_e": 1.06, "cell's_moment_μB": 4.0, "guest's_Hirshfeld_moment_μB": 3.48, "highest_filled_level": {"over_the_film's_valence_edge_eV": 2.58, "share_on_the_guest": 0.33}, "lowest_empty_level": {"over_the_film's_valence_edge_eV": 4.19, "share_on_the_guest": 0.83}, "atoms_within_3.6_Å_of_the_guest_xyz": "O -1.26 1.06 1.02; O -0.79 -1.86 -0.31; O 1.63 -0.45 -1.40; Si 1.38 -0.59 1.82; Si -0.52 2.45 1.49; O -0.68 2.75 -1.00; Mg 1.99 -2.23 -0.66; Mg -1.07 -2.42 1.62; O 2.00 -2.02 1.27; Si 2.03 0.92 -2.19; O 2.40 2.02 -0.98; O 0.70 1.40 -2.96; O 0.85 3.10 1.04; O 2.67 0.40 2.09; Si -1.47 -2.70 -1.53; O 0.66 -1.01 3.29; Mg -3.05 0.36 1.76"}}}, "+1": {"mean_from_its_crystal_eV": {"r²SCAN": 1.5, "r²SCAN+rVV10": 1.38, "PBEsol": 2.18}, "mean_from_the_free_atom_eV": {"r²SCAN": -3.12, "r²SCAN+rVV10": -3.51, "PBEsol": -3.48, "HSE06": -2.58, "DD-PBE0": -2.53}, "r²SCAN_lowest_sites": {"cell 1": {"charge_correction_in_that_eV": 0.25, "film's_bonds_changed": "none", "neighbours_Å": "O 1.85, O 1.88", "guest's_Bader_charge_e": 0.74, "cell's_moment_μB": 3.0, "guest's_Hirshfeld_moment_μB": 2.92, "highest_filled_level": {"over_the_film's_valence_edge_eV": 2.09, "share_on_the_guest": 0.79}, "lowest_empty_level": {"over_the_film's_valence_edge_eV": 4.19, "share_on_the_guest": 0.83}, "atoms_within_3.6_Å_of_the_guest_xyz": "O -0.70 1.72 -0.02; O 0.12 -1.84 0.33; O 1.50 0.09 -2.19; Si -1.49 -2.35 0.26; Mg -0.21 2.17 1.91; Si -1.91 1.90 -1.10; O -2.11 0.64 -2.10; Ca 0.48 -1.23 2.76; O -2.30 -1.54 1.42; O 2.98 -0.90 -0.01; O -1.98 -2.23 -1.26; Ca 0.02 -2.12 -2.52; Si 2.78 -0.85 -1.59; O 1.03 0.96 3.14; Si 1.57 1.64 -2.74"}, "cell 2": {"from_its_crystal_eV": 1.3, "charge_correction_in_that_eV": 0.13, "film's_bonds_changed": {"broken": {"Ca–O": 21, "Mg–O": 9, "Si–O": 4}, "made": {"Ca–O": 28, "Mg–O": 12, "Si–O": 3}}, "neighbours_Å": "O 1.96, O 1.99, O 2.00", "guest's_Bader_charge_e": 0.84, "cell's_moment_μB": 3.0, "guest's_Hirshfeld_moment_μB": 2.97, "highest_filled_level": {"over_the_film's_valence_edge_eV": 3.4, "share_on_the_guest": 0.81}, "atoms_within_3.6_Å_of_the_guest_xyz": "O 1.56 0.50 1.08; O 0.39 -0.62 -1.85; O -1.29 -0.57 1.42; O -2.01 0.87 -1.40; Si 1.53 -1.68 -1.43; Mg -0.43 0.97 -2.56; Si 2.63 -0.70 1.04; O -0.23 2.55 1.67; Ca -2.43 1.52 1.14; O 0.89 -2.94 -0.53; O 2.82 -1.30 -0.49; Si -2.26 -1.82 1.70; Ca 2.19 2.57 0.74; O 2.11 -1.82 2.11"}}}, "+2": {"mean_from_its_crystal_eV": {"r²SCAN": 0.38, "r²SCAN+rVV10": 0.23, "PBEsol": 1.38}, "mean_from_the_free_atom_eV": {"r²SCAN": -4.24, "r²SCAN+rVV10": -4.65, "PBEsol": -4.28, "HSE06": -4.27, "DD-PBE0": -4.75}, "r²SCAN_lowest_sites": {"cell 1": {"charge_correction_in_that_eV": 0.9, "film's_bonds_changed": {"broken": {"Ca–O": 4}, "made": {"Ca–O": 3}}, "neighbours_Å": "O 1.98, O 1.98, O 2.02, O 2.11", "guest's_Bader_charge_e": 1.41, "cell's_moment_μB": 4.0, "guest's_Hirshfeld_moment_μB": 3.6, "highest_filled_level": {"over_the_film's_valence_edge_eV": 1.59, "share_on_the_guest": 0.89}, "lowest_empty_level": {"over_the_film's_valence_edge_eV": 3.03, "share_on_the_guest": 0.86}}, "cell 2": {"from_its_crystal_eV": 0.05, "charge_correction_in_that_eV": 0.7, "film's_bonds_changed": {"broken": {"Ca–O": 22, "Mg–O": 9, "Si–O": 4}, "made": {"Ca–O": 29, "Mg–O": 12, "Si–O": 3}}, "neighbours_Å": "O 1.89, O 1.96, O 1.98, O 2.18", "guest's_Bader_charge_e": 1.4, "cell's_moment_μB": 4.0, "guest's_Hirshfeld_moment_μB": 3.57, "highest_filled_level": {"over_the_film's_valence_edge_eV": 1.5, "share_on_the_guest": 0.87}, "lowest_empty_level": {"over_the_film's_valence_edge_eV": 3.28, "share_on_the_guest": 0.85}, "atoms_within_3.6_Å_of_the_guest_xyz": "O -1.09 -0.56 1.44; O 1.74 0.39 0.81; O 0.89 -0.51 -1.69; O -1.56 0.65 -1.38; Mg -0.05 0.90 -2.66; Si 1.92 -1.72 -1.43; O 0.02 2.47 1.69; Si 2.90 -0.72 1.02; O 1.19 -2.91 -0.52; Ca -2.37 1.63 1.46; Si -2.03 -1.84 1.74; O 3.20 -1.42 -0.45; Si -3.13 0.23 -1.69"}}}, "+3": {"mean_from_its_crystal_eV": {"r²SCAN": 1.25, "r²SCAN+rVV10": 1.05, "PBEsol": 2.15}, "mean_from_the_free_atom_eV": {"r²SCAN": -3.37, "r²SCAN+rVV10": -3.83, "PBEsol": -3.51, "HSE06": -3.43, "DD-PBE0": -4.08}, "r²SCAN_lowest_sites": {"cell 1": {"charge_correction_in_that_eV": 1.44, "film's_bonds_changed": {"broken": {"Ca–O": 11, "Mg–O": 3}, "made": {"Ca–O": 9, "Mg–O": 1}}, "neighbours_Å": "O 1.93, O 1.97, O 2.06, O 2.10, O 2.15, O 2.21", "guest's_Bader_charge_e": 1.89, "cell's_moment_μB": 5.0, "guest's_Hirshfeld_moment_μB": 4.13, "highest_filled_level": {"over_the_film's_valence_edge_eV": -0.85, "share_on_the_guest": 0.26}, "lowest_empty_level": {"over_the_film's_valence_edge_eV": 1.39, "share_on_the_guest": 0.86}}, "cell 2": {"from_its_crystal_eV": 1.3, "charge_correction_in_that_eV": 1.81, "film's_bonds_changed": {"broken": {"Ca–O": 24, "Mg–O": 9, "Si–O": 4}, "made": {"Ca–O": 26, "Mg–O": 11, "Si–O": 3}}, "neighbours_Å": "O 1.83, O 1.94, O 2.00, O 2.08, O 2.13", "guest's_Bader_charge_e": 1.88, "cell's_moment_μB": 5.0, "guest's_Hirshfeld_moment_μB": 4.11, "lowest_empty_level": {"over_the_film's_valence_edge_eV": 0.82, "share_on_the_guest": 0.86}, "atoms_within_3.6_Å_of_the_guest_xyz": "O -0.75 -1.30 1.06; O 1.84 0.10 0.60; O 0.75 -0.77 -1.68; O -0.18 1.59 1.32; O -1.55 0.47 -1.38; Mg -0.19 0.44 -2.89; Si 1.81 -2.00 -1.66; Si 2.95 -1.08 0.74; Ca -2.61 1.62 1.16; Si 0.45 1.67 2.81; Si -1.91 -2.38 1.38; Ca 2.67 2.24 0.53; O 1.17 -3.27 -0.81"}}}}, "doubts": ["Some of these results are doubtful; see the notes after them."], "notes_on_the_results": {"doubts": ["At charge +1 in cell 2, the film ends 0.86 eV lower in r²SCAN once the guest is taken out again, and that gain isn't counted.", "At charge +2 in cell 2, the film ends 0.86 eV lower in r²SCAN once the guest is taken out again, and that gain isn't counted.", "At charge +3 in cell 2, the film ends 0.86 eV lower in r²SCAN once the guest is taken out again, and that gain isn't counted."]}, "run_times": ["the guest's starting places, by geometry alone, 2 runs: 13 to 15 s each on 4 vCPUs (AMD EPYC 9755).", "relaxations with a learned potential, and not DFT, 20 runs (111 atoms): 8 to 51 s each on one shared H100.", "relaxations at each charge, in r²SCAN at the searches' cutoff, in our DFT code, 2 runs (111 atoms): 353 to 356 s each on one H100.", "relaxations at each charge, in r²SCAN at the searches' cutoff, in our DFT code, 11 runs (111 atoms): 577 to 2,877 s each on 4 vCPUs (AMD EPYC 9755).", "relaxations of the film with the guest taken out, in r²SCAN at the searches' cutoff, in our DFT code, 5 runs (110 atoms): 222 to 990 s each on 4 vCPUs (AMD EPYC 9755).", "single points in r²SCAN, with the search for lower states, in our DFT code, 5 runs (110 atoms): 94 to 389 s each on 8 vCPUs (AMD EPYC 9755).", "single points in r²SCAN, then r²SCAN+rVV10, then PBEsol, with the search for lower states, in our DFT code, 12 runs (110 to 111 atoms): 50 to 569 s each on 8 vCPUs (AMD EPYC, AMD EPYC 9755, Intel Xeon).", "single points in HSE06, then DD-PBE0, with the search for lower states, in our DFT code, 2 runs (110 atoms): 20 to 23 s each on one H200.", "single points in HSE06, then DD-PBE0, with the search for lower states, in our DFT code, 9 runs (111 atoms): 31 to 65 s each on one H100.", "single points in HSE06, then DD-PBE0, with the search for lower states, in our DFT code (111 atoms): 1,842 s on 16 vCPUs (AMD EPYC 9755).", "the free atom in r²SCAN, in our DFT code (1 atoms): 56 s on 8 vCPUs (AMD EPYC).", "the free atom in r²SCAN+rVV10, in our DFT code (1 atoms): 90 s on 8 vCPUs (AMD EPYC).", "the free atom in PBEsol, in our DFT code (1 atoms): 75 s on 8 vCPUs (AMD EPYC).", "the free atom in HSE06, in our DFT code (1 atoms): 60 s on 8 vCPUs (AMD EPYC).", "the free atom in DD-PBE0, in our DFT code (1 atoms): 229 s on 8 vCPUs (AMD EPYC 9755).", "the guest's own crystal, relaxed in r²SCAN, in our DFT code (1 atoms): 8 s on 8 vCPUs (AMD EPYC).", "the guest's own crystal, relaxed in r²SCAN+rVV10, in our DFT code (1 atoms): 10 s on 8 vCPUs (AMD EPYC).", "the guest's own crystal, relaxed in PBEsol, in our DFT code (1 atoms): 7 s on 8 vCPUs (AMD EPYC)."]}